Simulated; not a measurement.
{"property": "binding energies and charge levels of a defect pair", "host": "zinc-blende GaP", "formula": "GaP", "space_group": "F-43m", "defect": "Mg on a site of Ga next to Te on a site of P", "symbol": "Mg_Ga–Te_P", "method": "The defects' values and the gaps are calculated by DFT, and not measured. The main ones are the hybrid HSE06's, with r²SCAN's beside them where those were obtained. The program is the DFT code, a plane-wave PAW code, at 420 eV, with one mean-value k-point in each supercell. In every functional the cell is held at r²SCAN's lattice, and the host's sites and the distances between them are r²SCAN's. At each charge r²SCAN relaxed many starts in the small cell (sites, bonds made or broken, spins and random moves), and the best of those in the main cell. HSE06 then relaxed the best few at the charges that might be stable, with further starts where a carrier might settle on one atom. In the main cell the lowest states' energies add r²SCAN's change from that k-point to a 2×2×2 mesh. Charged cells have Kumagai and Oba's correction (Phys. Rev. B 89, 195205), by our own code, with the static permittivity. Band edges are the perfect crystal's in the same functional, a hybrid's from a coarse mesh plus r²SCAN's change to a fine one, and they aren't shifted to the measured gap. As a check of the size, r²SCAN's lowest structures were relaxed again in the large cell. There is no spin–orbit coupling, dispersion term or vibrational energy. Each run's spin is collinear and fixed. Open shells with no net spin were tried only on dangling bonds in a covalent crystal, or where some moments had turned over by themselves. Holes on separate anions were mostly tried only with parallel spins, so their net spin is undecided.", "known_error": "Against 60 measured levels of pairs, most of them in Si and none a deep one in an oxide, this method's HSE06 missed by 0.09 eV on average and by at most 0.42, so close levels or spins may be in the wrong order, and 14 of the 60 came out metastable or at or beyond a band's edge. Against 18 measured binding energies HSE06 missed by 0.21 eV on average and by at most 0.74, nearly always binding too strongly. Other functionals' values weren't checked against measurements. Levels in wide-gap oxides and nitrides are probably less sure, since they move with the share of exact exchange. The large cell moved about 95% of r²SCAN's levels and bindings by 0.09 eV or less, though it tends to move a layered host's further. Searching 61 defects again, with three times the random moves, found a lower state in HSE06 for 5 of them, by 0.2 to 0.5 eV, and at 7 of 183 stable charges.", "definitions": "The two parts are nearest neighbours of their kinds of site, and an interstitial lies beside its partner or on an atom beside it. A binding energy is the separate parts' energy less the pair's, so it's positive where they attract. At a fixed charge the parts share it in the cheapest way that their counted states allow, which may leave a hole (h⁺) or an electron (e⁻) to the crystal. At a given Fermi level each has its own stable charge, and electrons come and go at that level. A neutral defect is the lowest of its neutral state and its charged ones with their carriers given to the crystal, at the band's edge or self-trapped. Each charge has the lowest sites, shape and spin that were found for it, so a level may join states on unlike sites. Levels are thermodynamic. Stable charges, structures and unlabelled values are HSE06's. A level at or just beyond an edge is of a localised state, and may lie inside the real gap, above all where HSE06's is too narrow. Another functional's values are for the same charges, from its own valence band, and may lie outside its own gap. They're left out where no such state was obtained in it, or its lowest isn't counted. A state isn't counted if a carrier has over 30% of its weight spread on the far half of the atoms, so shallow, hydrogen-like levels are missing, and such a donor or acceptor shows as charged across the gap. Nor is one in which the host breaks down at an extreme charge, by joining its anions with more holes than the parts bring or by further atoms leaving their sites, though most that have a milder charge's shape do count, as do most pairs with v_O at +2. Such states weren't searched in full. A state's energy is its cell's less the perfect cell's, with its electrons exchanged at the valence band's top and no reservoir for its atoms. Its nearest atoms are in Å from its middle. An atom's moment is the spin in its share of the cell, which can be a neighbour's dangling bond's. A small v is a vacancy.", "notes_with_values_in_HSE06_unless_they_name_another_method": ["Some of these results are doubtful; see the notes after them."], "band_gap_eV": {"HSE06": 2.24, "r2SCAN": 1.84}, "binding_energies": {"at_fixed_charge": [{"reaction": "Mg_Ga(-1) + Te_P(+1) → Mg_Ga–Te_P(0)", "binding_eV": {"HSE06": 0.49, "r2SCAN": 0.48, "r2SCAN_in_the_large_cell": 0.48}}], "by_fermi_level_in_HSE06": [{"fermi_level": "the valence band's top", "reaction": "Mg_Ga(-1) + Te_P(+1) → Mg_Ga–Te_P(0)", "binding_eV": {"HSE06": 0.49}}, {"fermi_level": "mid-gap", "reaction": "Mg_Ga(-1) + Te_P(+1) → Mg_Ga–Te_P(0)", "binding_eV": {"HSE06": 0.49}}, {"fermi_level": "the conduction band's bottom", "reaction": "Mg_Ga(-1) + Te_P(+1) → Mg_Ga–Te_P(0)", "binding_eV": {"HSE06": 0.49}}], "between_neutral_defects_in_HSE06": {"binding_eV": {"HSE06": 2.73}, "with_their_carriers_in_the_crystal": ["Mg_Ga(-1)", "Te_P(+1)"]}, "further_apart_in_r2SCAN": {"charge": 0, "about": "Some pairings beyond nearest neighbours, on the nearest pair's kinds of site, each relaxed once at its spin, with no search. A negative energy means that it's bound more strongly.", "pairings": [{"sites_apart_Å": 4.52, "energy_above_the_nearest_pair_eV": {"r2SCAN": 0.18}}]}}, "stable_charges_in_HSE06": [0], "charge_transition_levels": [], "parts_alone": {"Mg_Ga": {"stable_charges_in_HSE06": [-1], "charge_transition_levels": []}, "Te_P": {"stable_charges_in_HSE06": [1], "charge_transition_levels": [], "levels_at_or_just_beyond_an_edge_in_HSE06": [{"transition": "(+1/-1)", "above_valence_band_eV": {"HSE06": 2.32, "r2SCAN": 2.0, "r2SCAN_in_the_large_cell": 1.99}, "below_conduction_band_in_HSE06_eV": -0.09}]}}, "states": [{"method": "HSE06, with r²SCAN's change to the finer mesh in its energy", "charge": 0, "stable_for_fermi_levels_eV": [0.0, 2.24], "net_spin_μB": 0, "structure": "One Te lies on a 4-fold site of P, with 3 Ga at 2.61 Å and 1 Mg at 2.72 Å. One Mg lies 0.33 Å from a 4-fold site of Ga, with 3 P at 2.42 Å and 1 Te at 2.72 Å. Those two atoms are 2.72 Å apart.", "energy_eV": {"HSE06": -4368.251}, "of_which_Kumagai_Oba_correction_eV": 0, "nearest_atoms": ["Te -0.78 0.78 -0.78", "Mg 0.78 -0.78 0.78", "P -0.86 -2.05 2.05", "P 2.05 -2.05 -0.86", "P 2.05 0.86 2.05", "Ga -2.28 -0.74 -2.28", "Ga -2.28 2.28 0.74", "Ga 0.74 2.28 -2.28"]}], "search": {"charges_tried": [-2, -1, 0, 1, 2], "r2SCAN_relaxations_in_the_small_cell": 211, "r2SCAN_relaxations_in_the_main_cell": 9, "HSE06_relaxations": 1}, "host_crystal": {"lattice": "relaxed in r²SCAN", "primitive_cell_Å": ["2.7255 -2.7255 0.0000", "-2.7255 0.0000 -2.7255", "2.7255 2.7255 0.0000"], "atoms_Å": ["Ga 0.0000 0.0000 0.0000", "P 1.3628 -1.3628 -1.3627"], "static_permittivity_in_r2SCAN_xx_yy_zz": [11.4, 11.4, 11.4], "supercells": {"small": {"atoms": 64, "nearest_image_Å": 10.9}, "main": {"atoms": 216, "nearest_image_Å": 16.4, "matrix": [[-3, -6, -3], [-3, 0, 3], [-3, 0, -3]], "k_point": [0.23, -0.23, -0.25]}, "large": {"atoms": 512, "nearest_image_Å": 21.8}}}, "notes_on_the_results": {"notes_with_values_in_HSE06_unless_they_name_another_method": ["Te_P(-1) has more of the host's atoms off their sites than at +1, so its further carriers may be held by the rearranged host as much as by the defect."]}, "run_times": ["search of many r²SCAN relaxations, four at a time, in the small cell, 9 runs (64 atoms): 764 to 1,557 s each on 16 vCPUs (AMD EPYC).", "r²SCAN relaxation, in the main cell, 11 runs: 4 to 11 s each on one H100.", "HSE06 band edges, in the primitive cell (2 atoms): 6 s on 32 vCPUs (AMD EPYC).", "r²SCAN band edges, in the primitive cell, 2 runs (2 atoms): 5 to 24 s each on 32 vCPUs (AMD EPYC).", "HSE06 relaxation, in the main cell, 2 runs: 10 to 13 s each on one H100.", "r²SCAN single point, in the main cell on 2×2×2 k-points, 6 runs: 7 to 8 s each on one H100.", "r²SCAN single point, in the main cell: 4 s on one H100.", "r²SCAN relaxation, in the large cell, 2 runs: 11 to 16 s each on one H100."]}